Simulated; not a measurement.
{"kind": "the pinning of a ferroelectric domain wall by a point defect", "material": "Hf₀.₅Zr₀.₅O₂ (ordered, in planes that alternate along c)", "phase": "the polar orthorhombic phase (Pca2₁), with its long axis a, its polar and spacer layers of oxygen stacked along b, and its polar axis c. Its non-polar parent is taken as the cubic fluorite", "condition": "on its own relaxed lattice", "wall": "180° wall on (010), with the tetragonal pattern kept and the polar layers in register", "domains": "B is A under the operation (−a,b,−c) about a cation's site of the cubic fluorite. The tetragonal pattern is the oxygen columns' alternating shift along a.", "route": "As the wall moves, each oxygen stays within its own tetrahedron of cations.", "defect": "Si in place of Hf paired with a vacancy of O, neutral", "site": "at (0, 0, 0) and (0.25, −0.25, 0.25) of the non-polar parent's cell. The oxygen's site has 3 cation neighbours in A and 3 in B", "method": "Plane-wave PAW DFT at 0 K, with no applied field and no zero-point energy, in our DFT code, whose builds are named with the runs below. The main method is r²SCAN+rVV10, on whose forces the structures were relaxed. The periodic cell has 216 sites and two walls, and is 45 Å long. Its vectors are held at the clean cell's, midway through a step. The defect repeats every 7.3 Å along the wall, one to 53 Å², and every energy is for that area. One wall was put at 4 places, 5.0 Å apart. At each, the defect began on its own site, wherever the switching had carried that, and its diffusion wasn't searched. Deep in a domain the defect lies 13.3 Å or more from either wall. Each time DFT relaxed it, the learned potential PET-MAD then relaxed 11 shaken copies, and DFT tried the lowest other forms that it found, and those from the wall's other places, if any. PET-MAD also relaxed up to 22 starts each time with one nearby oxygen moved by about 1 Å. DFT tried up to three low forms from those, and any like forms from the other places, short of a hop, which lowered 1 of the 6 structures, by up to 0.41 eV. Switching carries one part of the defect along, and a wall that leaves it behind wasn't calculated. A wall's stated distance leaves out any slide or lean of under a fifth of a step. At its lowest place, the host's moves and any empty site count from a clean cell whose wall lies only about there, which can shift them by 0.1 Å or more. A climbing elastic band joins each place to the next. It began on the clean wall's path, and on another too where PET-MAD found a lower one from other orders of the moving rows. The values in r²SCAN, PBEsol, LDA and HSE06 are single points on the main method's structures, stretched to each one's own lattice, which tend to agree better than separate relaxations would. At this wall the LDA can favour the form halfway through a step, where it usually has no point. So its barriers, which count from a band's ends, can lie far under its highest climbs, as they did by 21 to 69% in three alloys that are rich in Zr. Our DFT code's energies are on a shifted 2×2×1 k-mesh, at a cutoff of 540 eV (510 in HSE06). Its search for lower electronic states was on for each of those points. They began as closed shells, and all of the main method's were also tested with spin.", "numerical_checks": "For 55 cases in AlN, GaN and ZnO, a cell of 1.5 or 2 times the area, with longer columns, changed 54 bindings by 0.012 eV on average (7% of their mean size, and 0.15 eV at most, though some under 0.04 eV rose by half or more), and one by 0.22 eV, or 46% (GaN's N vacancy with a charge of +3, which took another form in the wider cell). But the barrier through the defect, less the clean wall's, fell in 46 of the 47 that have one, on average by about 100% of its mean size, and in nine enough to change its sign. For three defects in PbTiO₃, at 2.25 times the area, those two changes were 27% and 87%. For six at HfO₂'s Pbca wall, at twice the area, they were 7% and 104%, and for a charged vacancy the second changed sign. At another of HfO₂'s (010) walls three bindings fell by 8 to 38%, most for a charged vacancy that had held the wall partway through a step. So barriers, and such bindings, hold only for the cell that is named. Other walls of fluorites, and the niobates, hadn't been compared so. In 16 cases VASP's bindings on the same structures differed by 4% on average. Three times as many shaken copies changed none of 15 defects in AlN, HfO₂ and PbTiO₃ by over 1 meV, but shakes can miss a lower form altogether. Only fluorites can have had such starts, and the method says if they did. ", "series": ["The 180° wall on (010), with the tetragonal pattern kept and the polar layers in register, moving so that each oxygen stays within its own tetrahedron of cations, in Hf₀.₅Zr₀.₅O₂ (ordered, in planes that alternate along c), on its own relaxed lattice, with a defect at (0, 0, 0) and (0.25, −0.25, 0.25) of the non-polar parent's cell, in a supercell of 216 sites, changing the defect", "The 180° wall on (010), with the tetragonal pattern kept and the polar layers in register, moving so that each oxygen stays within its own tetrahedron of cations, with Si in place of a cation paired with a vacancy of O, neutral, at (0, 0, 0) and (0.25, −0.25, 0.25) of the non-polar parent's cell, in a supercell of 216 sites, changing the crystal"], "lab_check": "No measured wall energy, barrier or binding energy was found for HfO₂ or ZrO₂, so these values are unchecked. Of the first twelve 180° walls calculated in Hf₀.₅Zr₀.₅O₂, the main method's lowest is the one that is locally Pbca, which is the one that has been imaged (PMC8814215). That is a weak test, since earlier calculations agree. A preprint's line scans find more La at two of HfO₂'s walls than in the domains (arXiv:2603.15041), and our mark, set beforehand, was that La paired with a vacancy binds by over 0.05 eV at more than half of the walls. It does so at four of the six that were calculated, one of them by only 0.07 eV, and the other two give no binding, since the vacancy hops. That too is weak, as it tests only a sign, and our rule for telling a hop was settled after those runs.", "doubts": ["Some of these results are doubtful; see the notes after them."], "frame": "The wall lies in the xy plane, with the domain A above it and B below, and a step moves it upwards, so that B grows. From the non-polar parent, A's cations are shifted against its anions towards +x, and B's towards −x, and at a 90° wall both towards +z as well. A row is a line of atoms along x.", "meanings": "The binding energy is how far the lowest of the wall's places lies below the defect deep in the domain that it prefers. It's about zero or negative for a defect that repels the wall. It's counted from the named site, and another may be far lower even in a domain. The highest climb is the largest rise from any place to a later one as the wall passes, where steps beyond those calculated are taken to have the clean barrier.", "binding_energy_eV": {"r²SCAN+rVV10": 0.765, "r²SCAN": 0.681, "PBEsol": 0.703, "LDA": 0.792, "HSE06": 0.667}, "energy_deep_in_B_less_that_deep_in_A_eV": {"r²SCAN+rVV10": 0.34, "r²SCAN": 0.336, "PBEsol": 0.344, "LDA": 0.362, "HSE06": 0.327}, "clean_wall's_barrier_eV": {"r²SCAN+rVV10": 0.141, "r²SCAN": 0.158, "PBEsol": 0.127, "LDA": 0.08, "HSE06": 0.145}, "highest_climb_to_pass_the_defect_upwards_and_downwards_eV": {"r²SCAN+rVV10": [1.246, 1.335], "r²SCAN": [1.174, 1.294], "PBEsol": [1.173, 1.068], "LDA": [1.234, 1.158], "HSE06": [1.139, 1.263]}, "as_the_wall_passes": {"states": ["defect deep in A", "wall 8.3 Å below the pair's middle", "top of band 1", "wall 3.0 Å below the pair's middle", "defect deep in B"], "energies_eV": {"r²SCAN+rVV10": [0.0, 0.416, 0.571, -0.765, 0.34], "r²SCAN": [0.0, 0.438, 0.613, -0.681, 0.336], "PBEsol": [0.0, 0.218, 0.365, -0.703, 0.344], "LDA": [0.0, 0.269, 0.366, -0.792, 0.362], "HSE06": [0.0, 0.433, 0.597, -0.667, 0.327]}}, "in_r²SCAN+rVV10": {"clean_wall_energy_mJ_per_m2": 368, "single_domain": {"lattice_Å": {"a": 5.251, "b": 5.039, "c": 5.063}, "change_of_polarisation_as_the_wall_passes_by_Berry_phases_µC_per_cm2": 107.8}, "deep_in_A": {"Si in place of Hf": {"distances_to_the_nearest_counter_ions_Å": [1.67, 1.67, 1.68, 1.68, 2.61, 2.67, 2.81, 3.61], "Bader_charge": 3.3}, "a vacancy of O": {"distances_of_the_nearest_counter_ions_from_the_empty_site_Å": [1.93, 2.26, 3.17]}, "from_the_first_part_to_the_second_Å": [0.69, 1.98, -0.85], "furthest_move_of_a_host_atom": "O, by 0.77 Å"}, "deep_in_B": {"Si in place of Hf": {"distances_to_the_nearest_counter_ions_Å": [1.67, 1.67, 1.68, 1.69, 2.61, 2.66, 2.7, 3.61], "Bader_charge": 3.3}, "a vacancy of O": {"distances_of_the_nearest_counter_ions_from_the_empty_site_Å": [1.76, 2.07, 2.17, 3.05]}, "from_the_first_part_to_the_second_Å": [1.8, 1.87, -1.61], "furthest_move_of_a_host_atom": "O, by 0.92 Å"}, "at_the_lowest_of_the_wall's_places": {"Si in place of Hf": {"distances_to_the_nearest_counter_ions_Å": [1.67, 1.67, 1.68, 1.68, 2.62, 2.7, 2.74, 3.62], "Bader_charge": 3.3}, "from_the_first_part_to_the_second_Å": [1.18, 1.6, -1.19], "furthest_move_of_a_host_atom": "O, by 0.57 Å"}}, "from_the_last_filled_level_to_the_first_empty_one_on_the_k-mesh_deep_in_A_deep_in_B_and_at_the_lowest_place_eV": {"r²SCAN+rVV10": [1.41, 1.56, 1.57], "HSE06": [2.07, 2.26, 2.24], "with_the_walls_and_no_defect": {"r²SCAN+rVV10": 4.5, "HSE06": 5.62}}, "structure_in_r²SCAN+rVV10": {"about": "The atoms within 3.9 Å of the first-named part of the defect at the lowest of the wall's places, in Å from it.", "atoms": ["Si 0.000 0.000 0.000", "O 0.937 -0.868 -1.072", "O 1.078 0.920 0.891", "O -0.978 -0.882 1.040", "O -1.039 0.891 -0.979", "O 1.451 -1.656 1.413", "O -1.398 1.630 1.633", "O -1.540 -1.753 -1.445", "Zr 2.416 -0.037 -2.427", "Zr 2.396 -0.023 2.454", "Zr 2.385 2.510 -0.119", "Hf -0.068 -2.466 2.467", "Zr -2.478 -0.054 2.469", "Zr -2.535 -0.041 -2.464", "Zr -2.480 2.537 0.163", "Hf 0.022 2.579 -2.445", "O 0.674 -0.636 3.500", "Hf -0.078 -2.706 -2.485", "Zr 2.583 -2.714 0.163", "Zr -2.678 -2.741 -0.119"]}, "notes_on_the_results": {"doubts": ["Deep in A the defect shifted 1 of the rows beside it by over a third of a reversal.", "Deep in B the defect shifted 1 of the rows beside it by over a third of a reversal.", "At 2 of its places the flat wall was no minimum, and all or part of it moved with no barrier.", "The wall rested on only one side of the defect, so no band passes it, and the highest climb is only an estimate from the clean barrier."]}, "run_times": ["r²SCAN+rVV10 relaxation of the unit cell in our DFT code, with starts or steps proposed by the learned potential PET-MAD, and its Berry phases (12 atoms): 55 s on 8 vCPUs (AMD EPYC).", "r²SCAN+rVV10 relaxations and elastic bands of a clean wall in our DFT code, with starts or steps proposed by the learned potential PET-MAD (108 atoms): 3,581 s on 8 vCPUs (AMD EPYC).", "r²SCAN+rVV10 single points in our DFT code, with a search for lower electronic states (108 atoms): 784 s on 8 vCPUs (AMD EPYC).", "r²SCAN+rVV10 relaxations and elastic bands of the clean wall in the defect's cell, in our DFT code, with starts or steps proposed by the learned potential PET-MAD (216 atoms): 1,965 s on 32 vCPUs (AMD EPYC).", "r²SCAN+rVV10 relaxations of the defect with the wall at one place, in our DFT code, with starts or steps proposed by the learned potential PET-MAD, 6 runs (215 atoms): 954 to 1,788 s each on 16 vCPUs (AMD EPYC, Intel Xeon).", "r²SCAN+rVV10 relaxations in our DFT code, where the defect's forms at the wall's places differed, from each other's, 2 runs (215 atoms): 1,603 to 1,631 s each on 16 vCPUs (AMD EPYC).", "a search by the learned potential PET-MAD for forms of the defect with one anion moved far, and r²SCAN+rVV10 relaxations in our DFT code of any low ones, 6 runs (215 atoms): 688 to 1,754 s each on 16 vCPUs (AMD EPYC, Intel Xeon).", "r²SCAN+rVV10 elastic bands of one step of the wall, in our DFT code, with starts or steps proposed by the learned potential PET-MAD (215 atoms): 10,139 s on 16 vCPUs (Intel Xeon).", "r²SCAN+rVV10 single points in our DFT code, with a search for lower electronic states, 2 runs (215 to 216 atoms): 1,004 to 5,620 s each on 16 vCPUs (AMD EPYC).", "r²SCAN relaxation of the unit cell in our DFT code, with starts or steps proposed by the learned potential PET-MAD, and its Berry phases (12 atoms): 61 s on 8 vCPUs (AMD EPYC).", "r²SCAN single points in our DFT code, with a search for lower electronic states, 2 runs (215 to 216 atoms): 987 to 2,397 s each on 16 vCPUs (AMD EPYC, Intel Xeon).", "PBEsol relaxation of the unit cell in our DFT code, with starts or steps proposed by the learned potential PET-MAD, and its Berry phases (12 atoms): 62 s on 8 vCPUs (AMD EPYC).", "PBEsol single points in our DFT code, with a search for lower electronic states, 2 runs (215 to 216 atoms): 329 to 358 s each on 16 vCPUs (AMD EPYC, Intel Xeon).", "LDA relaxation of the unit cell in our DFT code, with starts or steps proposed by the learned potential PET-MAD, and its Berry phases (12 atoms): 55 s on 8 vCPUs (AMD EPYC).", "LDA single points in our DFT code, with a search for lower electronic states, 2 runs (215 to 216 atoms): 239 to 571 s each on 16 vCPUs (AMD EPYC, Intel Xeon).", "HSE06 relaxation of the unit cell in our DFT code, with starts or steps proposed by the learned potential PET-MAD (12 atoms): 60 s on 8 vCPUs (AMD EPYC).", "HSE06 single points in our DFT code, with a search for lower electronic states (216 atoms): 147 s on one H200.", "HSE06 single points in our DFT code, with a search for lower electronic states (215 atoms): 151 s on one H100."]}